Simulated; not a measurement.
{"formula": "CoRh5Zn4", "space_group": "P4/mmm", "property": "plasma frequency and Fermi velocity", "method": {"name": "r²SCAN", "program": "The DFT code and BoltzTraP2 26.3.1", "known_error": "In our tests on 28 metals, its plasma frequencies missed the measured ones by 13% in the median and were mostly too high, most of all in the magnets Fe and FeSn, at 1.7 and 2.6 times the measured."}, "notes": ["BoltzTraP2 interpolated the bands from 3472 irreducible k-points. The sums over the Fermi surface are at 300 K, without spin–orbit coupling. The plasma frequency is Drude's, unscreened. All electrons are taken to have one mean free path λ, which isn't calculated. Correlations that make electrons heavier are left out.", "These are the figures of the magnetic order that is given, and can change much with that order.", "The remaining notes are on the crystal's structure and ground state.", "r²SCAN puts the magnetic metals Cr, Fe and Co too low in energy beside many of their compounds, so one that has been made can seem unstable, most of all where that element is among its competing phases.", "r²SCAN can give a metal moments that are too large, or that the real one lacks, and can choose the wrong order."], "caution": "The crystal's structure or ground state is in some doubt; see the notes after the results.", "values": {"plasma_frequency_eV": 5.11, "rms_fermi_velocity_1e5_m_per_s": 5.34, "resistivity_times_mean_free_path_1e-16_ohm_m2": 10.8, "lowest_plasma_frequency_eV": 2.59, "highest_plasma_frequency_eV": 5.99, "resistivity_times_mean_free_path_along_best_axis_1e-16_ohm_m2": 7.92, "resistivity_times_mean_free_path_along_worst_axis_1e-16_ohm_m2": 41.2}, "structure": {"cell": {"a": 2.985, "c": 14.882}, "sites": [["Co", "1a", 0, 0, 0], ["Rh", "1d", 0.5, 0.5, 0.5], ["Rh", "2h", 0.5, 0.5, 0.0967], ["Rh", "2h", 0.5, 0.5, 0.2993], ["Zn", "2g", 0, 0, 0.2006], ["Zn", "2g", 0, 0, 0.4001]], "relaxed_in": "r²SCAN", "starting_structure": "a calculated one from the Alexandria database"}, "ground_state": {"method": "r²SCAN", "program": "dft", "energy_above_hull_meV_per_atom": 4, "magnetic_order": "antiferromagnetic"}, "notes_on_the_results": {"notes": ["The plasma frequency is 5.99 eV in the ab plane and 2.59 along c, with a root mean square of 5.11. On their own k-mesh, these sums have 0.46 states per eV and atom at the Fermi level.", "The resistivity times λ is 7.92 × 10⁻¹⁶ Ω m² in the ab plane and 41.2 along c, with a harmonic mean of 10.8.", "The remaining notes are on the crystal's structure and ground state.", "The ground state leaves out spin–orbit coupling, which is strong on Rh, and can change or remove the moments, and with them the order and any gap."]}, "run_times": {"this_property": ["r²SCAN single point with band energies, 26 runs (20 atoms, 576 k-points, spin-polarised): from 46 s (bands at 45 k-points) to 2.3 min (bands at 320 k-points) on 16 vCPUs (AMD EPYC), summing to 45 min.", "BoltzTraP2, band interpolation and Boltzmann transport, 5 runs (20 atoms, 50 bands): from 6 s (45 irreducible k-points) to 30 s (1,411 irreducible k-points) on 4 vCPUs (AMD EPYC), summing to 64 s.", "BoltzTraP2, band interpolation and Boltzmann transport (20 atoms, 50 bands, 3,472 irreducible k-points): 1.9 min on 32 vCPUs (Intel Xeon).", "Together these used 13 vCPU-hours."]}}